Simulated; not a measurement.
{"formula": "SrCoNbO5", "space_group": "C2/c", "property": "Bader charges", "method": {"name": "r²SCAN+U (U = 2.3 eV on Co), with Bader's analysis of the density", "program": "our DFT code", "known_error": "In our tests on over 100 crystals, our DFT code's and VASP's mean charges of an element differed by 0.01 e in the median, and by about 0.3 e at most, in perchlorates, where our DFT code's match a calculation with all the electrons."}, "notes": ["A Bader charge is not an oxidation state: in a salt it's usually smaller, and in an alloy it also counts how the atoms share the space.", "Our own script averages the atoms' charges, and gives any maximum of the density on a bond between two like atoms of a non-metal or metalloid to those atoms.", "The remaining notes are on the crystal's structure and ground state.", "In our tests on oxides, the gap in r²SCAN with a U missed measured ones by 0.5 eV on average, and was about as often too wide as too narrow.", "r²SCAN+U can choose the wrong magnetic order, or give one to a crystal that really has none."], "structure": {"cell": {"a": 6.716, "b": 9.373, "c": 7.457, "beta": 112.06}, "sites": [["Sr", "4e", 0, 0.3293, 0.25], ["Co", "4e", 0, 0.6809, 0.25], ["Nb", "4a", 0, 0, 0], ["O", "4e", 0, 0.0634, 0.25], ["O", "8f", 0.0901, 0.1979, 0.5976], ["O", "8f", 0.1915, 0.4457, 0.9189]], "relaxed_in": "r²SCAN+U (U = 2.3 eV on Co)", "starting_structure": "a calculated one from the Alexandria database"}, "values": {"mean_charges_e": {"Sr": 1.66, "Co": 1.66, "Nb": 2.9, "O": -1.25}, "mean_basin_volumes_Å3": {"Sr": 16.9, "Co": 9.9, "Nb": 8.8, "O": 14.6}}, "ground_state": {"method": "r²SCAN+U", "program": "our DFT code", "energy_above_hull_meV_per_atom": 82, "magnetic_order": "antiferromagnetic"}, "run_times": {"this_property": ["Our DFT code, r²SCAN+U single point with Bader charges (32 atoms, 96 k-points, spin-polarised): 70 s on 16 vCPUs (AMD EPYC)."]}}